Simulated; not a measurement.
{"formula": "GeS", "space_group": "Pnma", "property": "band gap's change with temperature", "method": {"name": "the non-adiabatic theory of Allen, Heine and Cardona, with r²SCAN's electrons and harmonic phonons from displaced atoms in a supercell", "program": "VASP 6.6.1, with our DFT code for the Born charges, the electronic permittivity and the expansion's effect on the gap; UPET 0.3.1 for the learned potentials; phonopy 4.13.0 to test the phonons; and our own scripts for the force constants, the longest polar waves, Fröhlich's estimate and the expansion", "known_error": "In our tests on tetrahedral group IV, III–V and II–VI semiconductors, 12 slopes near 300 K were typically 12% off measurement, mostly too gentle, and 15 zero-point shifts 40% off (most against the values in Miglio et al., arXiv:2011.12765), mostly too large in size, but other crystals may err far more: in LiH the method missed nearly all of the gap's measured fall from 0 to 300 K."}, "notes": ["Each shift, and each change of the cell, is from the static crystal, whose atoms are at rest. A band edge's shift is positive upward in energy. The edges' wave vectors are the ground state's, and a real or warm crystal may order its valleys otherwise. Excitons, spin–orbit coupling and the phonons' anharmonicity are left out.", "The thermal expansion is by the quasi-harmonic approximation to first order, in the learned potential PET-OMAD, on a structure that the potential relaxed and DFT didn't. Its strains are put on the cell that is given, and DFT gives their effect on the gap.", "That expansion may be far off, as the learned potential that gives it has no dispersion, which layers, chains and molecules need.", "The phonons were calculated in one supercell, of 72 atoms and with one wave vector for its electrons, and interpolated to a mesh of 8×24×20, with a correction for longer polar waves.", "The vibrations are calculated without rVV10, in the cell that was relaxed with it.", "In our tests on layered HfS₂ and MoSe₂, the gap's fall from 0 to 300 K at a fixed lattice was a fifth and a half of the measured one (PMC9502516 and PMC8978178), and the expansion made both misses larger.", "Fröhlich's binding, αħω, is what the field of the polar phonons alone would give a carrier at its band edge, and is only for comparison. Its mass is the square of the mean of √m over directions and over the edge's bands, a polar phonon's energy from the edge.", "The remaining notes are on the crystal's structure and ground state.", "The gap in r²SCAN+rVV10 is typically 20 to 30% too narrow, by our tests."], "caution": "Some of these results are doubtful; see the notes after them.", "values": {"slope_at_300_K_meV_per_K": null, "zero_point_shift_meV": null, "shift_at_300_K_meV": null, "change_from_0_to_300_K_meV": null, "band_gap_at_300_K_in_r²SCAN+rVV10_eV": null, "by_vibrations_at_a_fixed_lattice": {"slope_at_300_K_meV_per_K": -0.27, "zero_point_shift_meV": -75, "shift_at_300_K_meV": -125}, "valence_edge_at_a_fixed_lattice": {"at": "Γ", "slope_at_300_K_meV_per_K": 0.1, "zero_point_shift_meV": 39, "shift_at_300_K_meV": 53}, "conduction_edge_at_a_fixed_lattice": {"at": "Γ", "slope_at_300_K_meV_per_K": -0.17, "zero_point_shift_meV": -36, "shift_at_300_K_meV": -71}, "frohlich_coupling": {"hole": 0.8, "electron": 0.5}, "frohlich_binding_meV": {"hole": 29, "electron": 19}, "frohlich_mass_m_e": {"hole": 1.2, "electron": 0.46}, "mean_electronic_permittivity": 10.6, "mean_static_permittivity": 17.8, "mean_polar_phonon_meV": 37, "mean_phonon_meV": 23, "rms_displacement_along_one_axis_pm": {"S": {"0 K": 5.5, "300 K": 11.2}, "Ge": {"0 K": 4.8, "300 K": 11.7}}}, "measured": ["The measured band gap is 1.69 eV, an indirect gap, extrapolated to 0 K, by optical absorption, on an exfoliated flake, taken here to be of the form with space group Pnma (Tołłoczko et al., Materials Advances, 2020).", "A measured gap includes the effects of vibrations and of spin–orbit coupling, which usually narrow it, and an optical one is lower again by the exciton's binding. Where the gap is indirect, a value that isn't said to be direct or indirect may be the lowest direct gap.", "Measured: electronic permittivity 14.8 (along c).", "Measured: static permittivity 25.1 (along c)."], "structure": {"cell": {"a": 10.574, "b": 3.604, "c": 4.424}, "sites": [["Ge", "4c", 0.1244, 0.25, 0.1302], ["S", "4c", 0.3476, 0.25, 0.9902]], "relaxed_in": "r²SCAN+rVV10", "starting_structure": "a measured one from the Crystallography Open Database"}, "ground_state": {"method": "r²SCAN+rVV10", "program": "our DFT code", "energy_above_hull_meV_per_atom": 20, "band_gap_eV": 1.29, "magnetic_order": "none"}, "notes_on_the_results": {"notes": ["The expansion changes the volume by +0.16% at 0 K and +1.04% at 300 K, by which temperature it has changed a by +0.34%, b by +0.45% and c by +0.24%.", "That would move the gap by +16 meV at 0 K and +44 meV at 300 K, with a slope of +0.131 meV/K.", "With that expansion the gap's shifts at 0 and 300 K would be −60 and −81 meV, with a slope of −0.137 meV/K. Those totals are too unsure to be among the values, and the shifts at a fixed lattice aren't those of a real crystal.", "Halving that mesh moves the shifts at 0 and 300 K by 7 and 8 meV, and the slope by 0.01 meV/K.", "In VASP's runs for the vibrations, the gap between the wave vectors of the ground state's edges is 1.32 eV before any shift.", "The modes that slide and bend the layers are therefore rough, and so is the slope, which they feed."]}, "run_times": {"this_property": ["Our DFT code, r²SCAN single point (8 atoms, 120 k-points): 5 s on 4 vCPUs (Intel Xeon).", "Our DFT code, r²SCAN DFPT permittivity and Born charges with their ground state (8 atoms, 120 k-points, 288-point k-mesh for the field's response in a reduced basis): 4.6 min on 16 vCPUs (Intel Xeon).", "The learned potential PET-OMAD, relaxation, and quasi-harmonic phonons in supercells (8-atom unit cell): 93 s on 4 vCPUs (AMD EPYC).", "Our DFT code, r²SCAN+rVV10 single point, 4 runs (8 atoms, 240 k-points): 16 to 20 s each on 4 vCPUs (AMD EPYC), summing to 73 s.", "Our DFT code, r²SCAN+rVV10 single point with band energies, 7 runs (8 atoms, 60 k-points): from 7 s (bands at 17 k-points) to 17 s (bands at 47 k-points) on 4 vCPUs (AMD EPYC), summing to 90 s."]}}